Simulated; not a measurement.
{"formula": "U2SbN2", "space_group": "I4/mmm", "property": "orbital make-up of the electronic states", "method": {"name": "r²SCAN, with Löwdin's projections of the states", "program": "our DFT code", "known_error": "In our tests on 61 crystals, our DFT code and VASP agreed within 0.05 eV on a centre and 1 point on a share nine times in ten, but another choice of orbitals often changes a share by 10 to 60% of itself, and typically moves a centre by 0.1 eV, or by 0.3 for an early metal's d and 0.7 for a metal's p."}, "notes": ["Our DFT code projects the states on free atoms' orbitals, made orthogonal by Löwdin's method, and our own script averages over energy, so counts and shares are approximate.", "A shell's centre is the mean energy of the middle 80% of its filled states, over all its element's atoms, and its marks are the means around their 10% and 90% points. Its count includes its share of the bonds, so a formally empty shell has one too.", "What a shell has below the lowest energy that is counted, as in the 2s bands of N, O and F, is left out, so its count can be short.", "Energies are from the Fermi level, and states are counted down to −12 eV, or −17 for Sb 5s. A shell may have gaps between its marks, so its centre is a mean and needn't be a level. Weight in a distant band can pull a mark far out, and the centre too.", "In reality the 5f states of U are much changed by spin–orbit coupling and by correlation, which are left out, so their figures are only a rough guide.", "Densities of states are of both spins, and are converged to about 5%, except beside narrow peaks and in dips. Those at the Fermi level are averaged over about 0.1 eV, so beside a steep edge they take in its tail.", "The rest of the states lies in shells that aren't named, such as most elements' outer s, or in no orbital, as between the atoms. Most metals' empty p shells aren't projected on, so their neighbours' counts and shares take in part of that weight.", "The d shell of U is wide enough to take in part of the neighbours' states, so its weight in the filled states and at the Fermi level can be too high.", "These states are calculated without spin–orbit coupling, which would split Sb 5p.", "The remaining notes are on the crystal's structure and ground state.", "A partly filled 5f shell has several states in r²SCAN, and a calculation can end in one that is up to 0.1 eV per atom above the lowest, with another gap and another ranking of the magnetic orders. In our tests, r²SCAN's volumes for metals with moments on uranium ran from 4% too small to 7% too large. In our tests against measurement, r²SCAN bound U₂N₃ too strongly, by 0.12 to 0.15 eV per atom, though it had UN's formation energy right.", "DFT can miss strong correlation in the 5f bands of uranium, so the real states at the Fermi level may be quite different.", "r²SCAN can give a metal moments that are too large, or that the real one lacks, and can choose the wrong order."], "caution": "The crystal's structure or ground state is in some doubt; see the notes after the results.", "values": {"filled_shells": {"U 6d": {"electrons_per_atom": 2.0, "centre_eV": -4.05, "lower_mark_eV": -7.0, "upper_mark_eV": -1.4}, "U 5f": {"electrons_per_atom": 2.8, "centre_eV": -1.35, "lower_mark_eV": -4.0, "upper_mark_eV": -0.2}, "Sb 5s": {"electrons_per_atom": 1.5, "centre_eV": -9.12, "lower_mark_eV": -9.6, "upper_mark_eV": -6.9}, "Sb 5p": {"electrons_per_atom": 3.4, "centre_eV": -2.11, "lower_mark_eV": -4.2, "upper_mark_eV": -0.8}, "N 2p": {"electrons_per_atom": 3.6, "centre_eV": -4.03, "lower_mark_eV": -5.1, "upper_mark_eV": -2.5}}, "states_at_the_fermi_level_per_eV_per_atom": 0.47, "mean_states_per_eV_per_atom_in_ranges_from_the_fermi_level": {"−1.5 to 0 eV": 0.65, "−0.3 to 0 eV": 0.61, "0 to 0.3 eV": 0.79, "0 to 1.5 eV": 1.75}, "shares_at_the_fermi_level_percent": {"U 5f": 84, "U 6d": 8, "Sb 5p": 6, "N 2p": 2, "the rest": 1}, "states_at_the_fermi_level_per_eV_per_atom_of_its_element": {"U 6d": 0.096, "U 5f": 0.98, "Sb 5s": 0.004, "Sb 5p": 0.13, "N 2p": 0.019}}, "structure": {"cell": {"a": 3.897, "c": 12.39}, "sites": [["U", "4e", 0, 0, 0.3419], ["Sb", "2a", 0, 0, 0], ["N", "4d", 0, 0.5, 0.25]], "relaxed_in": "r²SCAN", "starting_structure": "a measured one from the Crystallography Open Database"}, "ground_state": {"method": "r²SCAN", "program": "our DFT code", "energy_above_hull_meV_per_atom": 0, "magnetic_order": "ferromagnetic"}, "notes_on_the_results": {"notes": ["Within 1.5 eV of the Fermi level the density of states, per eV and atom and averaged over about 0.1 eV, is highest (4.04) at +1.25 eV. Within 1.5 eV of the Fermi level it is lowest (0.32) at −1.10 eV.", "The remaining notes are on the crystal's structure and ground state.", "The ground state's moments on uranium are the spins alone, without the orbital moments that spin–orbit coupling brings. The real moments on uranium, and their order, may be quite different, and in many such metals they vanish.", "A distortion to a lower symmetry strains the crystal by up to 0.8%, which is averaged out in the structure that is given.", "Spin–orbit coupling takes the ground state's density of states at the Fermi level from 0.47 to 0.67 per eV per atom. So large a change may come from a sharp peak, and is then unreliable."]}, "run_times": {"this_property": ["Our DFT code, r²SCAN single point with density of states (5 atoms, 10×10×10 k-mesh, 18×18×18 k-mesh for the density of states, spin-polarised): 39 s on 16 vCPUs (AMD EPYC)."]}}